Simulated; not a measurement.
{"formula": "Ca3Zn2In", "space_group": "P4/mmm", "property": "orbital make-up of the electronic states", "method": {"name": "r²SCAN, with Löwdin's projections of the states", "program": "our DFT code", "known_error": "In our tests on 61 crystals, our DFT code and VASP agreed within 0.05 eV on a centre and 1 point on a share nine times in ten, but another choice of orbitals often changes a share by 10 to 60% of itself, and typically moves a centre by 0.1 eV, or by 0.3 for an early metal's d and 0.7 for a metal's p."}, "notes": ["Our DFT code projects the states on free atoms' orbitals, made orthogonal by Löwdin's method, and our own script averages over energy, so counts and shares are approximate.", "A shell's centre is the mean energy of the middle 80% of its filled states, over all its element's atoms, and its marks are the means around their 10% and 90% points. Its count includes its share of the bonds, so a formally empty shell has one too.", "In our tests against measurement (in arXiv:1505.05245 and arXiv:2007.11150), r²SCAN put the d states of Zn and Cd 1.6 to 3.2 eV too high.", "Energies are from the Fermi level, and states are counted down to −17 eV. A shell may have gaps between its marks, so its centre is a mean and needn't be a level. Weight in a distant band can pull a mark far out, and the centre too.", "Densities of states are of both spins, and are converged to about 5%, except beside narrow peaks and in dips. Those at the Fermi level are averaged over about 0.1 eV, so beside a steep edge they take in its tail.", "The rest of the states lies in shells that aren't named, such as most elements' outer s, or in no orbital, as between the atoms. Most metals' empty p shells aren't projected on, so their neighbours' counts and shares take in part of that weight.", "The empty d shell of Ca is projected on for the shares, and not for the counts.", "The d shell of Ca is wide enough to take in part of the neighbours' states, so its weight at the Fermi level can be too high.", "These states are calculated without spin–orbit coupling, which would split In 5p."], "structure": {"cell": {"a": 3.689, "c": 11.327}, "sites": [["Ca", "1a", 0, 0, 0], ["Ca", "2g", 0, 0, 0.3181], ["Zn", "2h", 0.5, 0.5, 0.1609], ["In", "1d", 0.5, 0.5, 0.5]], "relaxed_in": "r²SCAN", "starting_structure": "a calculated one from the Alexandria database"}, "values": {"filled_shells": {"Zn 3d": {"electrons_per_atom": 10.0, "centre_eV": -7.2, "lower_mark_eV": -7.3, "upper_mark_eV": -7.1}, "In 5s": {"electrons_per_atom": 1.6, "centre_eV": -5.17, "lower_mark_eV": -6.8, "upper_mark_eV": -2.3}, "In 5p": {"electrons_per_atom": 2.9, "centre_eV": -1.48, "lower_mark_eV": -4.3, "upper_mark_eV": -0.4}}, "states_at_the_fermi_level_per_eV_per_atom": 0.52, "mean_states_per_eV_per_atom_in_ranges_from_the_fermi_level": {"−1.5 to 0 eV": 0.59, "−0.3 to 0 eV": 0.47, "0 to 0.3 eV": 0.52, "0 to 1.5 eV": 0.46}, "shares_at_the_fermi_level_percent": {"Ca 3d": 48, "In 5p": 15, "In 5s": 1, "the rest": 35}, "states_at_the_fermi_level_per_eV_per_atom_of_its_element": {"Ca 3d": 0.5, "Zn 3d": 0.005, "In 5s": 0.046, "In 5p": 0.47}}, "ground_state": {"method": "r²SCAN", "program": "our DFT code", "energy_above_hull_meV_per_atom": 41, "magnetic_order": "none"}, "notes_on_the_results": {"notes": ["Within 1.5 eV of the Fermi level the density of states, per eV and atom and averaged over about 0.1 eV, is highest (0.83) at −0.70 eV. It stays above half of that from −1.23 to +1.08 eV. Within 1.5 eV of the Fermi level it is lowest (0.37) at +1.25 eV."]}, "run_times": {"this_property": ["Our DFT code, r²SCAN single point with density of states, 2 runs (6 atoms, 400 k-points, 1,944-point k-mesh for the density of states): 30 s each on 4 vCPUs (AMD EPYC).", "Of these, the runs added for the analysis of the shells (methods run: r²SCAN) used 2.0 vCPU-minutes.", "Of these, the runs added for the analysis of the Fermi level (methods run: r²SCAN) used 2.0 vCPU-minutes.", "A calculation may also rest on runs that weren't added for it."]}}